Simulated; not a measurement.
{"formula": "La4Fe3C5", "space_group": "C2/m", "property": "relaxed structure and formation energy", "method": {"name": "r²SCAN", "program": "dft", "known_error": "On magnetic metals in our tests, it missed measured formation enthalpies by 0.08 eV per atom and volumes by 2% on average. Its competing phases and elements may have used any of our builds. Put on one zero, their energies agreed within 0.13 meV per atom in nine of ten, but about one magnetic run in fifty ended in another state."}, "notes": ["A learned potential took the relaxation's first steps, and DFT finished it. No distortion of lower symmetry was looked for, except any that an order of spins or orbitals brings, so the crystal may be unstable against one.", "The hull is built from a list of measured and predicted phases of these elements, in the same method. Most of those were relaxed by a learned potential and then loosely by DFT, which in a few left the potential's cell as it was.", "In our tests the cohesive energies of 22 transition metals missed by 0.4 eV per atom on average, and a compound carries its elements' errors in proportion.", "The states at the Fermi level are averaged over about 0.1 eV.", "A label such as La1 counts that element's sites, in the structure's order.", "The formation energy is relative to double hcp La, ferromagnetic bcc Fe and graphite.", "Our list of phases has no other structure of this formula, so none was compared.", "r²SCAN puts the magnetic metals Cr, Fe and Co too low in energy beside many of their compounds, so one that has been made can seem unstable, most of all where that element is among its competing phases. In our tests, the formation energies of CoSb, Co₂P, Zr₂Co, HfCo₂, FeGe, FeSi and Cr₃Si lay about 0.1 to 0.2 eV per atom above measured ones, but those of Pt's alloys with Cr or Fe (CrPt₃, FePt, FePt₃ and Fe₃Pt) lay about as far below.", "r²SCAN can give a metal moments that are too large, or that the real one lacks, and can choose the wrong order."], "values": {"formation_energy_eV_per_atom": -0.168, "energy_above_hull_meV_per_atom": 67, "cohesive_energy_eV_per_atom": 5.82, "band_gap_eV": 0.0, "states_at_fermi_level_per_eV_per_atom": 0.52, "unenhanced_sommerfeld_coefficient_mJ_per_K2_per_mol_of_atoms": 1.22, "density_g_per_cm3": 6.18, "volume_Å3_per_atom": 17.53, "magnetic_order": "antiferromagnetic", "kind_of_order_is_decided_in_this_method": true, "net_moment_μB_per_formula_unit": 0.0, "dimensions_of_bonding": 3, "is_polar": false, "nearest_neighbours_Å": {"C–C": 1.35, "Fe–C": 1.87, "La–C": 2.54}, "neighbours": {"La1": "7 C at 2.54 to 3.32 Å, 2 Fe at 3.07 Å and 8 La at 3.57 to 3.94 Å [3 more C at 3.83 to 3.93 Å]", "La2": "5 C (2 at 2.71, 1 at 2.75 and 2 at 2.78 Å), 6 Fe at 3.19 to 3.41 Å and 7 La at 3.80 to 3.94 Å [1 more Fe at 3.92 Å]", "Fe1": "2 C at 1.94 Å (180° apart), 4 Fe at 2.70 Å and 4 La at 3.37 Å", "Fe2": "2 C at 1.87 and 1.88 Å (173° apart), 2 Fe at 2.70 Å and 6 La at 3.07 to 3.41 Å", "C1": "4 Fe (2 at 1.88 and 2 at 1.94 Å) and 2 La at 2.75 Å", "C2": "1 C at 1.35 Å and 5 La (1 at 2.54, 2 at 2.76 and 2 at 2.78 Å)", "C3": "1 C at 1.35 Å, 1 Fe at 1.87 Å (C–C–Fe 158°) and 4 La (2 at 2.71 and 2 at 3.04 Å)"}, "lowest_mixture_of_other_formulas": [{"formula": "La7Fe4C9", "space_group": "C2/m", "share_of_atoms": 0.909, "formation_energy_eV_per_atom": -0.253, "structure_is_by_analogy": true}, {"formula": "Fe", "share_of_atoms": 0.068}, {"formula": "La2C", "space_group": "R-3m", "share_of_atoms": 0.023, "formation_energy_eV_per_atom": -0.223, "structure_is_by_analogy": true}], "energy_above_that_mixture_meV_per_atom": 67}, "structure": {"cell": {"a": 11.869, "b": 3.882, "c": 9.77, "beta": 110.82}, "sites": [["La", "4i", 0.1047, 0, 0.4067], ["La", "4i", 0.2576, 0, 0.8363], ["Fe", "2a", 0, 0, 0], ["Fe", "4i", 0.4563, 0, 0.1666], ["C", "2b", 0, 0.5, 0], ["C", "4i", 0.3101, 0, 0.3809], ["C", "4i", 0.3942, 0, 0.3177]], "relaxed_in": "r²SCAN", "before_relaxation": {"source": "a calculated one from the Alexandria database", "space_group": "C2/m", "cell": {"a": 11.602, "b": 3.908, "c": 9.822, "beta": 111.89}, "sites": [["La", "4i", 0.1023, 0, 0.3933], ["La", "4i", 0.2533, 0, 0.8367], ["Fe", "2a", 0, 0, 0], ["Fe", "4i", 0.4605, 0, 0.1641], ["C", "2b", 0, 0.5, 0], ["C", "4i", 0.3204, 0, 0.3836], ["C", "4i", 0.3997, 0, 0.3114]]}}, "notes_on_the_results": {"notes": ["Through its 7 C, La1 shares faces with 4 La, edges with 7 La, and corners with 4 La. Through its 5 C, La2 shares a face with 1 La, edges with 5 La, and corners with 5 La (La–C–La 93 to 180°). That count leaves out Fe."]}, "run_times": {"relaxation_and_ground_state": ["The learned potential PET-OMat, first guess at the structure, which DFT may not use (12 atoms): 7 s on 4 vCPUs (Intel Xeon).", "r²SCAN single point (12 atoms, 48 k-points, spin-polarised): 29 s on 4 vCPUs (Intel Xeon).", "r²SCAN single point, 25 runs: from 7 s (12 atoms, 240 k-points, light settings) to 1.8 min (24 atoms, 120 k-points, spin-polarised, light settings) on 16 vCPUs, summing to 13 min.", "r²SCAN relaxation, 3 runs (spin-polarised): from 26 s (12 atoms, 200 k-points, 9 steps) to 80 s (24 atoms, 120 k-points, 8 steps) on 16 vCPUs, summing to 2.3 min.", "r²SCAN single point (12 atoms, 200 k-points, spin-polarised, light settings): 38 s on 16 vCPUs (Intel Xeon).", "r²SCAN single point with band energies (24 atoms, 240 k-points, bands at 168 k-points, spin-polarised): 3.9 min on 16 vCPUs (Intel Xeon).", "Together these used 5.3 vCPU-hours."]}}